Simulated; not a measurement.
{"formula": "Rh2TeSeBr2", "space_group": "Cm", "property": "band gap", "method": {"name": "HSE06, without phonons or spin–orbit coupling, but for the values that name the coupling", "program": "dft", "known_error": "In our tests on 13 compounds of Ru, Rh or Os without moments, to which it gave under 2.3 eV, HSE06's gap was always wider than the measured one, by 0.35 eV on average."}, "notes": ["The change that spin–orbit coupling makes to the gap is from HSE06 made self-consistent with it.", "Coordinates of k are in the reciprocal axes of the conventional cell."], "structure": {"cell": {"a": 13.274, "b": 3.641, "c": 6.663, "beta": 117.08}, "sites": [["Rh", "2a", 0, 0, 0], ["Rh", "2a", 0.4974, 0, 0.4854], ["Te", "2a", 0.6173, 0, 0.2741], ["Se", "2a", 0.8984, 0, 0.2261], ["Br", "2a", 0.1178, 0, 0.7797], ["Br", "2a", 0.3704, 0, 0.7013]], "relaxed_in": "r²SCAN+rVV10", "starting_structure": "a calculated one from the Open Quantum Materials Database"}, "values": {"band_gap_eV": 1.57, "gap_type": "direct", "valence_top_at": "zone-boundary point k = (1, 0, −0.5)", "conduction_bottom_at": "zone-boundary point k = (1, 0, −0.5)", "least_direct_gap_eV": 1.57, "band_gap_with_spin_orbit_eV": 1.51, "gap_type_with_spin_orbit": "indirect, but nearly direct", "least_direct_gap_with_spin_orbit_eV": 1.52}, "ground_state": {"method": "r²SCAN+rVV10", "program": "dft", "energy_above_hull_meV_per_atom": 11, "band_gap_eV": 0.81, "band_gap_with_spin_orbit_eV": 0.78, "magnetic_order": "none"}, "notes_on_the_results": {"notes": ["The valence bands are as high at a point near k = (1, 0, −0.4), to within 0.01 eV."]}, "run_times": {"this_property": ["HSE06 single point with band energies, 2 runs (6 atoms): 10 s (36 k-points, bands at 2 k-points) and 40 s (108 k-points, bands at 7 k-points) on 16 vCPUs.", "HSE06+SOC single point with band energies (6 atoms, 36 k-points, bands at 2 k-points): 3.3 min on 16 vCPUs (Intel Xeon).", "Together these used 66 vCPU-minutes."]}}